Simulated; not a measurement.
{"formula": "ZrOsGe", "space_group": "P-62m", "property": "electron–phonon coupling and superconductivity", "method": {"name": "An attempt at harmonic phonons and their coupling to the electrons by linear response in r²SCAN, without spin–orbit coupling", "program": "dft", "known_error": "In our tests, several metals that have been made had an imaginary phonon in PBEsol, and of the 48 that didn't, three had one in r²SCAN."}, "notes": ["The remaining notes are on the crystal's structure and ground state.", "A real form can lie above another if it is made at high pressure or temperature. DFT can also misrank two forms, as r²SCAN puts rutile above anatase, and hcp Co above bcc."], "structure": {"cell": {"a": 6.729, "c": 3.814}, "sites": [["Zr", "3f", 0.4162, 0, 0], ["Os", "3g", 0.7553, 0, 0.5], ["Ge", "1a", 0, 0, 0], ["Ge", "2d", "1/3", "2/3", 0.5]], "relaxed_in": "r²SCAN", "starting_structure": "a calculated one from the Materials Project"}, "values": {"electron_phonon_coupling_lambda": null, "superconducting_temperature_K": null}, "ground_state": {"method": "r²SCAN", "program": "dft", "energy_above_hull_meV_per_atom": 21, "magnetic_order": "none"}, "notes_on_the_results": {"notes": ["No value is given. In r²SCAN it has an imaginary harmonic phonon, of 7.0i meV at q = (0.5, 0, 0.33) in the reciprocal axes of the cell that is given. The crystal may distort, or be held by its atoms' own motion, or the functional may be wrong. In that phonon, Ge has 42% of the atoms' mean square displacement, Os 37% and Zr 22%. That displacement is 61% in the plane of a and b and 39% along c. Of the mean square motion between Ge and its nearest neighbours (Os and Zr), 2% is along the bonds and the rest across them. The run stops at the first phonon past about 2.5i meV, so any that it hadn't reached may be more strongly imaginary. Spin–orbit coupling is left out, which may matter with Os.", "The remaining notes are on the crystal's structure and ground state.", "The crystal lies 21 meV per atom above another structure of this formula, one built by analogy with a form of ZrRuGe, in space group Ima2."]}, "run_times": {"this_property": ["r²SCAN single point, 2 runs (9 atoms): 7 s (96 k-points) and 39 s (832 k-points) on 4 vCPUs (Intel Xeon).", "r²SCAN relaxation (9 atoms, 360 k-points, 2 steps): 22 s on 4 vCPUs (Intel Xeon).", "r²SCAN DFPT electron–phonon coupling with its ground state, Boltzmann resistivity and Eliashberg equations, stopped early after an imaginary phonon (9 atoms, 324 k-points, 12-point q-mesh): 23 min on 60 vCPUs (AMD EPYC).", "Together these used 23 vCPU-hours."]}}